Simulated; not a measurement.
{"formula": "Rb3Hg2F7", "space_group": "I4/mmm", "property": "Bader charges", "method": {"name": "r²SCAN, with Bader's analysis of the density", "program": "our DFT code", "known_error": "In our tests on over 100 crystals, our DFT code's and VASP's mean charges of an element differed by 0.01 e in the median, and by about 0.3 e at most, in perchlorates, where our DFT code's match a calculation with all the electrons."}, "notes": ["A Bader charge is not an oxidation state: in a salt it's usually smaller, and in an alloy it also counts how the atoms share the space.", "Our own script averages the atoms' charges, and gives any maximum of the density on a bond between two like atoms of a non-metal or metalloid to those atoms.", "The values leave out spin–orbit coupling.", "The remaining notes are on the crystal's structure and ground state.", "The gap of a halide in r²SCAN is typically 25 to 35% too narrow, by our tests.", "With spin–orbit coupling a gap in r²SCAN is usually too narrow, so it needn't be nearer the real one than the gap without."], "values": {"mean_charges_e": {"Rb": 0.91, "Hg": 1.3, "F": -0.76}, "mean_basin_volumes_Å3": {"Rb": 27.0, "Hg": 17.3, "F": 16.6}}, "structure": {"cell": {"a": 4.569, "c": 22.638}, "sites": [["Rb", "2a", 0, 0, 0], ["Rb", "4e", 0, 0, 0.1817], ["Hg", "4e", 0, 0, 0.3999], ["F", "2b", 0, 0, 0.5], ["F", "4e", 0, 0, 0.3011], ["F", "8g", 0, 0.5, 0.0961]], "relaxed_in": "r²SCAN", "starting_structure": "a calculated one, made by putting other elements into a structure from the Materials Project or the Crystallography Open Database and relaxing it with the learned potential PET-OMat"}, "ground_state": {"method": "r²SCAN", "program": "our DFT code", "energy_above_hull_meV_per_atom": 4, "magnetic_order": "none"}, "run_times": {"this_property": ["Our DFT code, r²SCAN single point with Bader charges (12 atoms, 243 k-points): 14 s on 4 vCPUs (Intel Xeon)."]}}